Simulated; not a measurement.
{"formula": "SeO2", "space_group": "Pmc2_1", "property": "band gap under pressure", "method": {"name": "r²SCAN+rVV10, from cells of slightly less and more volume with the shape and atoms relaxed, at 0 K", "program": "dft", "known_error": "In our tests of r²SCAN on nine mostly stiff crystals without moments, the gap's dE/d ln V was on average 1.0 eV from the measured one and its dE/dP 7 meV per GPa, though a soft crystal's error per GPa can be many times that."}, "notes": ["Its molecules, chains or layers are only weakly bound to one another, so the modulus, and any slope per GPa, is rough.", "The remaining notes are on the crystal's structure and ground state.", "The gap in r²SCAN+rVV10 is typically 20 to 30% too narrow, by our tests."], "caution": "Some of these results are doubtful; see the notes after them.", "structure": {"cell": {"a": 5.082, "b": 4.488, "c": 7.329}, "sites": [["Se", "2a", 0, 0.1265, 0], ["Se", "2b", 0.5, 0.2542, 0.3788], ["O", "2a", 0, 0.268, 0.205], ["O", "2b", 0.5, 0.3907, 0.9222], ["O", "4c", 0.2506, 0.1493, 0.5427]], "relaxed_in": "r²SCAN+rVV10", "starting_structure": "a calculated one from the Materials Project"}, "values": {"gap_slope_with_pressure_meV_per_GPa": 40.3, "gap_slope_with_log_volume_eV": -1.06, "least_direct_gap_slope_with_log_volume_eV": -0.35, "hydrostatic_bulk_modulus_GPa": 26.4}, "ground_state": {"method": "r²SCAN+rVV10", "program": "dft", "energy_above_hull_meV_per_atom": 0, "band_gap_eV": 4.15, "magnetic_order": "none"}, "notes_on_the_results": {"notes": ["With 2% less and more volume (steps of 0.02 in ln V), and the shape and atoms relaxed, the pressure changes by +0.57 and −0.49 GPa, which is a bulk modulus of 26.4 GPa. Each 1% of volume changes a by 0.13%, b by 0.16% and c by 0.71%.", "The r²SCAN+rVV10 gap changes by +22 meV when squeezed and by −21 meV when stretched, so dE/d ln V is −1.06 eV and dE/dP is 40.3 meV per GPa.", "The least direct gap changes by +7 meV when squeezed and by −7 meV when stretched, so its dE/d ln V is −0.35 eV and its dE/dP is 13.2 meV per GPa.", "A slope of under 1 eV in the volume is within the method's error, so even its sign is unsure."]}, "run_times": {"this_property": ["r²SCAN+rVV10 relaxation in a fixed cell, 6 runs (12 atoms, 240 k-points): from 26 s (1 step) to 95 s (7 steps) on 16 vCPUs, summing to 5.7 min.", "r²SCAN+rVV10 single point with band energies, 3 runs (12 atoms, bands at 60 k-points): from 13 s (72 k-points) to 14 s (75 k-points) on 4 vCPUs (AMD EPYC), summing to 40 s.", "Together these used 93 vCPU-minutes."]}}